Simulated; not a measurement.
{"formula": "LaPdGa11", "space_group": "C2/m", "property": "orbital make-up of the electronic states", "method": {"name": "r²SCAN, with Löwdin's projections of the states", "program": "our DFT code", "known_error": "In our tests on 61 crystals, our DFT code and VASP agreed within 0.05 eV on a centre and 1 point on a share nine times in ten, but another choice of orbitals often changes a share by 10 to 60% of itself, and typically moves a centre by 0.1 eV, or by 0.3 for an early metal's d and 0.7 for a metal's p."}, "notes": ["Our DFT code projects the states on free atoms' orbitals, made orthogonal by Löwdin's method, and our own script averages over energy, so counts and shares are approximate.", "A shell's centre is the mean energy of the middle 80% of its filled states, over all its element's atoms, and its marks are the means around their 10% and 90% points. Its count includes its share of the bonds, so a formally empty shell has one too.", "Energies are from the Fermi level, and states are counted down to −12 eV, or −17 for La 5d, Ga 4s and Ga 4p. A shell may have gaps between its marks, so its centre is a mean and needn't be a level. Weight in a distant band can pull a mark far out, and the centre too.", "Densities of states are of both spins, and are converged to about 5%, except beside narrow peaks and in dips. Those at the Fermi level are averaged over about 0.1 eV, so beside a steep edge they take in its tail.", "The rest of the states lies in shells that aren't named, such as most elements' outer s, or in no orbital, as between the atoms. Most metals' empty p shells aren't projected on, so their neighbours' counts and shares take in part of that weight.", "The d shell of La is wide enough to take in part of the neighbours' states, so its weight in the filled states and at the Fermi level can be too high.", "The f shell of La is empty in the free atom, so its count is mixed in from other states, and its weight in the filled states and at the Fermi level depends much on the projection."], "structure": {"cell": {"a": 5.174, "b": 12.279, "c": 7.896, "beta": 107.73}, "sites": [["La", "2a", 0, 0, 0], ["Pd", "2d", 0, 0.5, 0.5], ["Ga", "2c", 0, 0, 0.5], ["Ga", "4e", 0.25, 0.25, 0], ["Ga", "8j", 0.1214, 0.3898, 0.2338], ["Ga", "8j", 0.1973, 0.1768, 0.3651]], "relaxed_in": "r²SCAN", "starting_structure": "a calculated one from the Alexandria database"}, "values": {"filled_shells": {"La 5d": {"electrons_per_atom": 2.1, "centre_eV": -2.69, "lower_mark_eV": -7.3, "upper_mark_eV": -0.5}, "La 4f": {"electrons_per_atom": 0.2, "centre_eV": -1.16, "lower_mark_eV": -4.2, "upper_mark_eV": -0.1}, "Pd 4d": {"electrons_per_atom": 9.2, "centre_eV": -4.01, "lower_mark_eV": -5.9, "upper_mark_eV": -2.2}, "Ga 4s": {"electrons_per_atom": 1.1, "centre_eV": -5.84, "lower_mark_eV": -10.3, "upper_mark_eV": -1.2}, "Ga 4p": {"electrons_per_atom": 1.9, "centre_eV": -4.21, "lower_mark_eV": -9.2, "upper_mark_eV": -0.8}}, "states_at_the_fermi_level_per_eV_per_atom": 0.35, "mean_states_per_eV_per_atom_in_ranges_from_the_fermi_level": {"−1.5 to 0 eV": 0.36, "−0.3 to 0 eV": 0.35, "0 to 0.3 eV": 0.35, "0 to 1.5 eV": 0.42}, "shares_at_the_fermi_level_percent": {"Ga 4p": 55, "Ga 4s": 23, "La 5d": 10, "La 4f": 4, "Pd 4d": 4, "the rest": 4}, "states_at_the_fermi_level_per_eV_per_atom_of_its_element": {"La 5d": 0.44, "La 4f": 0.19, "Pd 4d": 0.18, "Ga 4s": 0.098, "Ga 4p": 0.23}}, "ground_state": {"method": "r²SCAN", "program": "our DFT code", "energy_above_hull_meV_per_atom": 143, "magnetic_order": "none"}, "notes_on_the_results": {"notes": ["Within 1.5 eV of the Fermi level the density of states, per eV and atom and averaged over about 0.1 eV, is highest (0.64) at the upper end of that range. Within 1.5 eV of the Fermi level it is lowest (0.33) at −0.50 eV."]}, "run_times": {"this_property": ["Our DFT code, r²SCAN single point with density of states (13 atoms, 320 k-points, 1,764-point k-mesh for the density of states): 59 s on 16 vCPUs (AMD EPYC)."]}}